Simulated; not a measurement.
{"formula": "Mo2CrIr5", "space_group": "Amm2", "property": "altermagnetism and spin splitting", "method": {"name": "r²SCAN", "program": "dft", "known_error": "Its classing of a given order agreed with a second analysis for all 137 antiferromagnets in our tests, so it is as sure as the calculated order and structure."}, "notes": ["In the calculated order, spins are opposed in all of the Cr–Cr pairs at 4.37 Å and in none at 5.47 Å. The real crystal's pattern can be another.", "The values leave out spin–orbit coupling.", "The remaining notes are on the crystal's structure and ground state.", "r²SCAN puts the magnetic metals Cr, Fe and Co too low in energy beside many of their compounds, so one that has been made can seem unstable, most of all where that element is among its competing phases.", "r²SCAN can give a metal moments that are too large, or that the real one lacks, and can choose the wrong order."], "structure": {"cell": {"a": 4.372, "b": 5.466, "c": 9.54}, "sites": [["Mo", "2a", 0, 0, 0], ["Mo", "2a", 0, 0, 0.4991], ["Cr", "2b", 0.5, 0, 0.1713], ["Ir", "2b", 0.5, 0, 0.6649], ["Ir", "4d", 0, 0.2487, 0.2427], ["Ir", "4e", 0.5, 0.2504, 0.9132]], "relaxed_in": "r²SCAN", "starting_structure": "a calculated one, made by putting other elements into a structure from the Materials Project or the Crystallography Open Database and relaxing it with the learned potential PET-OMat"}, "values": {"is_altermagnet": false, "largest_spin_moment_within_a_sphere_μB": 2.17}, "ground_state": {"method": "r²SCAN", "program": "dft", "energy_above_hull_meV_per_atom": 47, "magnetic_order": "antiferromagnetic"}, "notes_on_the_results": {"notes": ["It isn't an altermagnet, since a translation takes one spin's atoms to the other's, which makes the two spins' bands the same at every k-point. None of the orders that were searched is one."]}}